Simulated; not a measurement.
{"formula": "NaInOSe", "space_group": "Pmc2_1", "property": "orbital make-up of the electronic states", "method": {"name": "r²SCAN, with Löwdin's projections of the states", "program": "our DFT code", "known_error": "In our tests on 61 crystals, our DFT code and VASP agreed within 0.05 eV on a centre and 1 point on a share nine times in ten, but another choice of orbitals often changes a share by 10 to 60% of itself, and typically moves a centre by 0.1 eV, or by 0.3 for an early metal's d and 0.7 for a metal's p."}, "notes": ["Our DFT code projects the states on free atoms' orbitals, made orthogonal by Löwdin's method, and our own script averages over energy, so counts and shares are approximate.", "A shell's centre is the mean energy of the middle 80% of its filled states, over all its element's atoms, and its marks are the means around their 10% and 90% points. Its count includes its share of the bonds, so a formally empty shell has one too.", "Energies are from the valence-band top, and states are counted down to −12 eV, or −17 for In 5s. A shell may have gaps between its marks, so its centre is a mean and needn't be a level. Weight in a distant band can pull a mark far out, and the centre too.", "The shares of the highest filled and the lowest empty state are means over any states that are degenerate with them. Those within 0.3 eV can differ, since a flatter band nearby can outweigh that state.", "These states are calculated without spin–orbit coupling, which would split In 5p and Se 4p.", "The remaining notes are on the crystal's structure and ground state.", "The gap of an oxide of Zn, Cd, In or tetravalent Sn in r²SCAN is often half the real one."], "caution": "Some of these results are doubtful; see the notes after them.", "structure": {"cell": {"a": 4.07, "b": 7.506, "c": 6.041}, "sites": [["Na", "2a", 0, 0.2199, 0], ["In", "2b", 0.5, 0.3778, 0.4069], ["O", "2b", 0.5, 0.3796, 0.0634], ["Se", "2a", 0, 0.1868, 0.5183]], "relaxed_in": "r²SCAN", "starting_structure": "a calculated one from the Open Quantum Materials Database"}, "values": {"filled_shells": {"In 5s": {"electrons_per_atom": 0.8, "centre_eV": -4.67, "lower_mark_eV": -9.5, "upper_mark_eV": -3.2}, "In 5p": {"electrons_per_atom": 1.2, "centre_eV": -3.37, "lower_mark_eV": -11.2, "upper_mark_eV": -0.9}, "O 2p": {"electrons_per_atom": 5.0, "centre_eV": -1.87, "lower_mark_eV": -4.0, "upper_mark_eV": -0.6}, "Se 4p": {"electrons_per_atom": 4.7, "centre_eV": -1.06, "lower_mark_eV": -3.3, "upper_mark_eV": -0.2}}, "shares_within_0.3_eV_of_the_valence_band_top_percent": {"Se 4p": 78, "O 2p": 16, "In 5p": 3, "the rest": 3}, "shares_within_0.3_eV_of_the_conduction_band_bottom_percent": {"In 5s": 23, "Se 4p": 18, "O 2p": 6, "In 5p": 1, "the rest": 53}, "shares_of_the_highest_filled_state_percent": {"Se 4p": 81, "O 2p": 16, "In 5p": 1, "the rest": 2}, "shares_of_the_lowest_empty_state_percent": {"In 5s": 23, "Se 4p": 14, "O 2p": 4, "the rest": 59}}, "ground_state": {"method": "r²SCAN", "program": "our DFT code", "energy_above_hull_meV_per_atom": 74, "magnetic_order": "none"}, "repeats": [{"of": "the analysis of the shells", "report": ["Our own script projected VASP's r²SCAN states of our DFT code's structure on free atoms' orbitals, made orthogonal by Löwdin's method, so counts and shares are approximate.", "Filled states per atom, of the shells that this analysis covers, with their centre, and in brackets their mean energies around the 10% and the 90% mark: In 5s, 0.8 electrons at −4.66 eV (−9.47 to −3.23); In 5p, 1.1 electrons at −3.36 eV (−11.19 to −0.93); O 2p, 5.0 electrons at −1.88 eV (−4.04 to −0.64); Se 4p, 4.8 electrons at −1.06 eV (−3.28 to −0.19).", "Energies are from the valence-band top, and states are counted down to −12 eV, or −17 for In 5s. A shell may have gaps between its marks, and a little weight in a distant band can pull either one far out."]}, {"of": "the analysis of the band edges", "report": ["Our own script projected VASP's r²SCAN states of our DFT code's structure on free atoms' orbitals, made orthogonal by Löwdin's method, so counts and shares are approximate.", "States within 0.3 eV of the valence-band top: 78% Se 4p, 16% O 2p, 2% In 5p and 3% in other orbitals. The highest filled state itself is 81% Se 4p, 16% O 2p and 1% In 5p.", "States within 0.3 eV of the conduction-band bottom: 23% In 5s, 17% Se 4p, 6% O 2p, 1% In 5p and 54% in other orbitals. The lowest empty state itself is 22% In 5s, 14% Se 4p, 4% O 2p and 59% in other orbitals.", "The analysis covers only In 5s, In 5p, O 2p and Se 4p, so any other shell, such as the s of Na, counts among the other orbitals, however large its part."]}], "notes_on_the_results": {"notes": ["What a shell has below the lowest energy that is counted, as in the 2s bands of N, O and F, is left out, so its count can be short. That limit may run through a band here, so the marks and centres of In 5p may depend on it.", "The rest of the states lies in shells that aren't named, such as most elements' outer s, or in no orbital, as between the atoms. At the conduction-band bottom it is so large that the named shells are a poor description. Most metals' empty p shells aren't projected on, so their neighbours' counts and shares take in part of that weight."]}, "run_times": {"this_property": ["Our DFT code, r²SCAN single point with density of states (8 atoms, 96 k-points, 1,008-point k-mesh for the density of states): 36 s on 16 vCPUs (Intel Xeon)."]}}